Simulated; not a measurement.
{"formula": "Sr2Pd4PtGe3", "space_group": "P-4m2", "property": "orbital make-up of the electronic states", "method": {"name": "r²SCAN, with Löwdin's projections of the states", "program": "our DFT code", "known_error": "In our tests on 61 crystals, our DFT code and VASP agreed within 0.05 eV on a centre and 1 point on a share nine times in ten, but another choice of orbitals often changes a share by 10 to 60% of itself, and typically moves a centre by 0.1 eV, or by 0.3 for an early metal's d and 0.7 for a metal's p."}, "notes": ["Our DFT code projects the states on free atoms' orbitals, made orthogonal by Löwdin's method, and our own script averages over energy, so counts and shares are approximate.", "A shell's centre is the mean energy of the middle 80% of its filled states, over all its element's atoms, and its marks are the means around their 10% and 90% points. Its count includes its share of the bonds, so a formally empty shell has one too.", "Energies are from the Fermi level, and states are counted down to −12 eV, or −17 for Ge 4s and Ge 4p. A shell may have gaps between its marks, so its centre is a mean and needn't be a level. Weight in a distant band can pull a mark far out, and the centre too.", "Densities of states are of both spins, and are converged to about 5%, except beside narrow peaks and in dips. Those at the Fermi level are averaged over about 0.1 eV, so beside a steep edge they take in its tail.", "The rest of the states lies in shells that aren't named, such as most elements' outer s, or in no orbital, as between the atoms. Most metals' empty p shells aren't projected on, so their neighbours' counts and shares take in part of that weight.", "The empty d shell of Sr is projected on for the shares, and not for the counts.", "The d shell of Sr is wide enough to take in part of the neighbours' states, so its weight at the Fermi level can be too high.", "These states are calculated without spin–orbit coupling, which would split Pt 5d."], "values": {"filled_shells": {"Pd 4d": {"electrons_per_atom": 9.3, "centre_eV": -3.44, "lower_mark_eV": -4.8, "upper_mark_eV": -1.6}, "Pt 5d": {"electrons_per_atom": 9.2, "centre_eV": -2.63, "lower_mark_eV": -4.4, "upper_mark_eV": -0.9}, "Ge 4s": {"electrons_per_atom": 1.6, "centre_eV": -8.81, "lower_mark_eV": -9.9, "upper_mark_eV": -2.6}, "Ge 4p": {"electrons_per_atom": 3.0, "centre_eV": -3.17, "lower_mark_eV": -5.2, "upper_mark_eV": -0.4}}, "states_at_the_fermi_level_per_eV_per_atom": 0.57, "mean_states_per_eV_per_atom_in_ranges_from_the_fermi_level": {"−1.5 to 0 eV": 0.65, "−0.3 to 0 eV": 0.62, "0 to 0.3 eV": 0.5, "0 to 1.5 eV": 0.43}, "shares_at_the_fermi_level_percent": {"Ge 4p": 34, "Pd 4d": 26, "Sr 4d": 15, "Pt 5d": 12, "Ge 4s": 3, "the rest": 10}, "states_at_the_fermi_level_per_eV_per_atom_of_its_element": {"Sr 4d": 0.42, "Pd 4d": 0.37, "Pt 5d": 0.69, "Ge 4s": 0.062, "Ge 4p": 0.64}}, "structure": {"cell": {"a": 4.365, "c": 10.381}, "sites": [["Sr", "2g", 0, 0.5, 0.258], ["Pd", "1a", 0, 0, 0], ["Pd", "1b", 0.5, 0.5, 0], ["Pd", "2g", 0, 0.5, 0.6448], ["Pt", "1c", 0.5, 0.5, 0.5], ["Ge", "1d", 0, 0, 0.5], ["Ge", "2g", 0, 0.5, 0.8801]], "relaxed_in": "r²SCAN", "starting_structure": "a calculated one from the Alexandria database"}, "ground_state": {"method": "r²SCAN", "program": "our DFT code", "energy_above_hull_meV_per_atom": 112, "magnetic_order": "none"}, "notes_on_the_results": {"notes": ["Within 1.5 eV of the Fermi level the density of states, per eV and atom and averaged over about 0.1 eV, is highest (1.00) at the lower end of that range. Within 1.5 eV of the Fermi level it is lowest (0.33) at +1.40 eV."]}, "run_times": {"this_property": ["Our DFT code, r²SCAN single point with density of states, 2 runs (10 atoms, 256 k-points, 1,575-point k-mesh for the density of states): 31 s each on 16 vCPUs (AMD EPYC).", "Of these, the runs added for the analysis of the shells (methods run: r²SCAN) used 8.3 vCPU-minutes.", "Of these, the runs added for the analysis of the Fermi level (methods run: r²SCAN) used 8.3 vCPU-minutes.", "A calculation may also rest on runs that weren't added for it."]}}